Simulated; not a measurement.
{"formula": "CsTlVS3", "space_group": "P-1", "property": "electric field gradients and quadrupole couplings", "method": {"name": "r²SCAN+rVV10", "program": "dft", "known_error": "In our tests on 74 crystals, 83 quadrupole couplings of various elements lay typically 10% from the measured ones, and within 25% four times in five, though small ones can be far off."}, "notes": ["The gradients are for atoms at rest. Vzz is the tensor's principal value of largest size. A coupling is the size of eQVzz/h, for the isotope's tabulated quadrupole moment Q (Stone, IAEA, INDC(NDS)-0833, 2021). A site's number counts its element's sites in the structure's order.", "Spin–orbit coupling is left out, which can move the gradients at and beside Tl. In our tests it moved some heavy elements' by next to nothing, and Bi's in Bi₂Se₃ by over half.", "We haven't compared a gradient at Tl with measurement, so the known error doesn't cover it.", "The remaining notes are on the crystal's structure and ground state.", "Without spin–orbit coupling, a narrow gap in r²SCAN+rVV10 of a compound of Sb, Te, Hg or Tl can be too wide as well as too narrow."], "caution": "Some of these results are doubtful; see the notes after them.", "structure": {"cell": {"a": 7.026, "b": 7.851, "c": 8.469, "alpha": 72.87, "beta": 64.9, "gamma": 57.38}, "sites": [["Cs", "2i", 0.1721, 0.4132, 0.1761], ["Tl", "2i", 0.4007, 0.8158, 0.379], ["V", "2i", 0.1086, 0.9518, 0.8292], ["S", "2i", 0.0708, 0.1656, 0.6016], ["S", "2i", 0.244, 0.0184, 0.9858], ["S", "2i", 0.3414, 0.6487, 0.7475]], "relaxed_in": "r²SCAN+rVV10", "starting_structure": "a guess, made by putting other elements into another crystal's structure, and relaxing or resizing it with learned potentials"}, "values": {"sites": {"Cs": {"Vzz_1e21_V_per_m2": 3.21, "asymmetry": 0.72, "isotope": "133Cs", "quadrupole_coupling_size_MHz": 0.266, "highest_NQR_line_MHz": 0.054}, "Tl": {"Vzz_1e21_V_per_m2": 10.1, "asymmetry": 0.9}, "V": {"Vzz_1e21_V_per_m2": 6.4, "asymmetry": 0.65, "Vzz_axis": "at 35° to its shortest bond (to S)", "isotope": "51V", "quadrupole_coupling_size_MHz": 8.04, "highest_NQR_line_MHz": 1.65}, "S1": {"Vzz_1e21_V_per_m2": -2.89, "asymmetry": 0.21, "isotope": "33S", "quadrupole_coupling_size_MHz": 4.85, "highest_NQR_line_MHz": 2.44}, "S2": {"Vzz_1e21_V_per_m2": -2.51, "asymmetry": 0.35, "isotope": "33S", "quadrupole_coupling_size_MHz": 4.22, "highest_NQR_line_MHz": 2.15}, "S3": {"Vzz_1e21_V_per_m2": 2.18, "asymmetry": 0.55, "isotope": "33S", "quadrupole_coupling_size_MHz": 3.66, "highest_NQR_line_MHz": 1.92}}}, "ground_state": {"method": "r²SCAN+rVV10", "program": "dft", "energy_above_hull_meV_per_atom": 12, "magnetic_order": "none"}, "notes_on_the_results": {"notes": ["By Löwdin's projections, V's d orbitals hold 3.77 electrons, and dxy + dx²−y² − (dxz + dyz)/2 − dz² is +0.47, with z along the axis of Vzz. These counts move charge from anions to cations, so they compare only between sites with like neighbours, and to about 0.03 electron. A positive imbalance makes Vzz more positive, but uneven p orbitals, which aren't counted, often outweigh it.", "Where the asymmetry is near 1, Vzz's sign and axis say little."]}, "run_times": {"this_property": ["r²SCAN+rVV10 single point with electric field gradients (12 atoms, 120 k-points): 19 s on 16 vCPUs (Intel Xeon).", "r²SCAN+rVV10 single point (12 atoms, 120 k-points): 31 s on 16 vCPUs (Intel Xeon).", "Together these used 13 vCPU-minutes."]}}